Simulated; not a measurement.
{"formula": "Ni3VS4", "space_group": "P-43m", "property": "magnetic moments under pressure", "method": {"name": "r²SCAN, from cells of slightly less and more volume with the shape and atoms relaxed, at 0 K", "program": "dft", "known_error": "In our tests of r²SCAN on three strongly magnetic metals, the net moment's fall with pressure was within 12% of the measured one in two of them, but three times too small in YFe₂, and in 29 crystals whose d ln m/d ln V was 1 or more, another meta-GGA found no magnetic order in half, and typically differed by a factor of two in the rest."}, "notes": ["The remaining notes are on the crystal's structure and ground state.", "Without a U, r²SCAN can turn an insulating sulfide or selenide with moments into a metal, as r²SCAN did GaV₄S₈ in our tests, though most such metals had no gap in HSE06 either.", "r²SCAN can give a metal moments that are too large, or that the real one lacks, and can choose the wrong order."], "structure": {"cell": {"a": 5.24}, "sites": [["Ni", "3c", 0, 0.5, 0.5], ["V", "1b", 0.5, 0.5, 0.5], ["S", "4e", 0.2582, 0.2582, 0.2582]], "relaxed_in": "r²SCAN", "starting_structure": "a calculated one from the Open Quantum Materials Database"}, "values": {"log_moment_slope_with_log_volume": 0.95, "hydrostatic_bulk_modulus_GPa": 52.3}, "ground_state": {"method": "r²SCAN", "program": "dft", "energy_above_hull_meV_per_atom": 5, "magnetic_order": "ferromagnetic"}, "notes_on_the_results": {"notes": ["With 2% less and more volume (steps of 0.02 in ln V), and the shape and atoms relaxed, in the same magnetic order, the pressure changes by +1.08 and −1.01 GPa, which is a bulk modulus of 52.3 GPa.", "The integral of the spin density's size, which is 0.40 μB per atom, changes by −1.74% when squeezed and by +2.05% when stretched, so d ln m/d ln V is 0.95. The net moment changes by −0.016 and +0.012 μB per formula unit."]}, "run_times": {"this_property": ["r²SCAN relaxation in a fixed cell, 3 runs (8 atoms, 686 k-points, spin-polarised): from 8 s (1 step) to 17 s (3 steps) on 16 vCPUs (AMD EPYC), summing to 40 s."]}}